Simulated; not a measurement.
{"formula": "Te2SeO7", "space_group": "Pmn2_1", "property": "doping limits", "method": {"name": "r²SCAN+rVV10 supercells of the charged native defects, at one k-point, corrected for their size, and set against HSE06's band edges", "program": "VASP 6.6.1, with our DFT code for the band edges and the permittivity, and pydefect 0.10.1 for the correction", "known_error": "Where two crystals' limits differed by 0.75 eV or more, the one with the lower value had reached the higher measured carrier density in 26 of 26 p-type pairs, mostly against three oxides, and 36 of 47 n-type ones, and in wide gaps the limits can be too hopeful by 0.7 eV or more."}, "notes": ["The limits are from vacancies of Te, Se and O; interstitial Te, Se and O; the antisites O on Te, O on Se, Te on O, Se on O, Se on Te and Te on Se. Of the sites of O, only three were calculated. Net charges are in brackets, with any spin. With its electrons paired, each is taken at its usual charges, or, if it has none, at growing charges of both signs, up to one that is too great for it, and beyond 4 only as far as its ions' full charges lead. Unpaired electrons are tried where one of those states has a level for them. A listed state needn't be the defect's stable one anywhere in the gap, and at a high charge may include carriers that the host traps beside it. The supercell has 80 atoms, and its images lie 11.3 Å apart. There, at one mean-value k-point, away from Γ, VASP relaxed 142 defect structures with PBEsol, and then, with r²SCAN+rVV10, each defect's best at each charge that it held. A relaxation stops, often at its first step in the second functional, once it is predicted to gain under 4 meV more in the first or 8 meV in the second, and that gain is counted. One that runs out of steps may have up to 50 meV left. The size correction (after Kumagai and Oba) uses a static permittivity of 12.2 to 15.3 by axis.", "A limit is the Fermi level at which the first of these native defects costs nothing, and says nothing of whether a dopant dissolves or is shallow.", "The remaining notes are on the crystal's structure and ground state.", "The gap in r²SCAN+rVV10 is typically 20 to 30% too narrow, by our tests."], "structure": {"cell": {"a": 8.577, "b": 7.371, "c": 4.768}, "sites": [["Te", "4b", 0.2062, 0.1709, 0], ["Se", "2a", 0, 0.4595, 0.4315], ["O", "2a", 0, 0.103, 0.1293], ["O", "2a", 0, 0.3027, 0.6792], ["O", "2a", 0, 0.6649, 0.5561], ["O", "4b", 0.1588, 0.431, 0.2363], ["O", "4b", 0.2147, 0.9165, 0.8469]], "relaxed_in": "r²SCAN+rVV10", "starting_structure": "a calculated one from the Open Quantum Materials Database"}, "values": {"host_band_gap_eV": 4.55, "p_type_limit_above_valence_band_eV": 0.91, "n_type_limit_below_conduction_band_eV": null, "growth_for_these_limits": "the one that needs the least gas"}, "ground_state": {"method": "r²SCAN+rVV10", "program": "our DFT code", "energy_above_hull_meV_per_atom": 37, "magnetic_order": "none"}, "notes_on_the_results": {"notes": ["Aligned by the mean electrostatic potential, HSE06's valence-band top lies 0.55 eV below r²SCAN+rVV10's, and its conduction-band bottom 0.40 eV above r²SCAN+rVV10's, whose gap is 3.60 eV with the supercell's settings. These values leave out spin–orbit coupling, which narrows the ground state's gap by 0.04 eV. The chemical potentials are bounded by the crystal's competing phases, calculated in our DFT code with r²SCAN+rVV10 at 0 K, and by O₂ at 1000 K and 1 bar, with free energies from CODATA and the NIST-JANAF tables. Any lower form of its own formula is ignored. These energies put the crystal 37 meV per atom above its competing phases of other formulas, so it is taken as level with them, which narrows the chemical potentials' range or fixes them.", "p-type limit: 0.91 eV, counted from the valence-band top into the gap. With the Fermi level there, the O vacancy (2+) costs nothing. This is with chemical potentials, counted from the elements at 0 K, of −2.09 eV for Te, −0.99 eV for Se and −0.66 eV for O, in equilibrium with solid TeO₃ from the Materials Project, solid TeSeO₄ from the Materials Project and solid Te₄O₉ from the Materials Project. By these energies the crystal can't form from O₂ at 1000 K and 1 bar (−1.10 eV for O), so the growth that needs the least of that gas is taken, whether or not it is the best. For p-type doping it is usually the worst.", "In that growth, with the Fermi level at the valence-band top, the formation energies, in the order in which the donors would pin it, are −1.82 eV for the O vacancy (2+), −3.43 eV for Se on O (4+), −3.42 eV for Te on O (4+), −3.18 eV for interstitial Te (4+), −2.97 eV for interstitial Se (4+), −3.93 eV for Te on O (6+), −1.19 eV for Se on O (2+), −3.42 eV for Se on O (6+), −1.66 eV for Se on O (3+, spin 1/2), −3.30 eV for interstitial Se (6+), −2.74 eV for interstitial Se (5+, spin 1/2), −2.63 eV for Te on O (5+, spin 1/2), −1.57 eV for interstitial Se (3+, spin 1/2), −1.44 eV for Te on O (3+, spin 1/2), −1.44 eV for interstitial Te (3+, spin 1/2), −0.18 eV for Te on O (2+), 3.63 eV for O on Se (2+), 4.05 eV for O on Te (2+), 2.56 eV for Te on O (+, spin 1/2) and 4.34 eV for O on Te (+, spin 1/2). Where a defect costs more at a greater charge, by these energies it never takes that charge with the Fermi level in the gap. For O on Te (4+), O on Se (4+) and O on Se (+) there is only a rough estimate from PBEsol, by which each would pin the Fermi level later. Around the O vacancy (2+), one O atom nearby moves 1.2 Å, and then has 1 Se at 1.83 Å and 1 Te at 1.93 Å, while one other O atom moves 0.7 Å.", "n-type limit: not settled, since the whole cell rearranged around one form of O on Se (6−, spin 1), which might pin first. The structures that did settle put it at 2.10 eV or more, counted from the conduction-band bottom into the gap. With the Fermi level at that value, Te on Se (2−) costs nothing. This is in the same growth.", "In that growth, with the Fermi level at the conduction-band bottom, the formation energies, in the order in which the acceptors would pin it, are −4.20 eV for Te on Se (2−), −3.61 eV for interstitial O (2−), −6.80 eV for the Te vacancy (4−), −9.71 eV for the Se vacancy (6−), −9.32 eV for O on Se (6−, spin 1), −10.46 eV for O on Se (7−, spin 1/2), −5.83 eV for Se on O (4−), −7.26 eV for the Se vacancy (5−, spin 1/2), −1.29 eV for Te on Se (−, spin 1/2), −4.95 eV for O on Te (4−), −5.94 eV for O on Se (5−, spin 1/2), −4.67 eV for O on Se (4−), −3.48 eV for Se on O (3−, spin 1/2), −3.45 eV for the Te vacancy (3−, spin 1/2), −4.48 eV for Te on O (4−), −5.00 eV for Te on O (5−, spin 1/2), −1.86 eV for Se on O (2−), −2.79 eV for O on Se (3−, spin 1/2), −2.67 eV for Te on O (3−, spin 1/2), −2.60 eV for O on Te (3−, spin 1/2), −0.50 eV for interstitial O (−, spin 1/2), −0.08 eV for Te on O (2−), −0.04 eV for O on Te (2−), 0.15 eV for O on Se (2−), 0.95 eV for Se on O (−, spin 1/2), 2.35 eV for Te on O (−, spin 1/2), 2.69 eV for O on Te (−, spin 1/2) and 3.52 eV for O on Se (−, spin 1/2). For O on Te (6−), O on Se (8−) and a lower form of Se on O (4−) there is only a rough estimate from PBEsol, by which each would pin the Fermi level later. Te on Se (2−) has 3 O at 1.90 to 1.93 Å, where Se had 4 O at 1.63 to 1.66 Å (of which 1 O is now 2.36 Å away), and lies 0.5 Å off the site, and 2 O atoms have moved 0.8 to 0.9 Å away from the defect's site.", "HSE06 often falls short in a gap this wide. DD-RSH-CAM, a hybrid whose exact exchange follows the crystal's screening in r²SCAN, puts the band edges 5.9 eV apart, by our DFT code and without spin–orbit coupling. In oxides that is often 0.5 eV or more too wide. With its edges in place of HSE06's, the same defects would give a p-type limit of 1.74 eV. In our tests on four oxides and nitrides, published n-type limits lay within about 0.2 eV of DD-RSH-CAM's, and three p-type ones between the two hybrids'.", "The O vacancy (+), interstitial Te (6+), interstitial Te (5+), Se on O (8+), Se on O (+), Se on O (5+), Se on Te (2+) and Se on Te (+) are left out, since each doesn't hold that charge here, and takes electrons from the valence band or from distant atoms. Whether a defect holds a charge was tested only in PBEsol or r²SCAN, so a state that is left out might be held with the Fermi level between r²SCAN's band edge and HSE06's."]}, "run_times": {"this_property": ["Our DFT code, r²SCAN single point, 2 runs (20 atoms): 11 s (45 k-points) and 34 s (144 k-points) on 4 vCPUs (Intel Xeon).", "Our DFT code, r²SCAN single point with band energies, 2 runs (20 atoms, 45 k-points): 14 s (bands at 47 k-points) and 17 s (bands at 64 k-points) on 16 vCPUs (AMD EPYC).", "Our DFT code, r²SCAN single point with band energies, 2 runs (20 atoms): 16 s (72 k-points, bands at 4 k-points) and 23 s (45 k-points, bands at 10 k-points) on 4 vCPUs (AMD EPYC).", "Our DFT code, HSE06 single point with band energies (20 atoms, 24 k-points, bands at 4 k-points): 1.8 min on 16 vCPUs (AMD EPYC).", "Our DFT code, r²SCAN DFPT Γ-point phonons, permittivity and Born charges with their ground state (20 atoms, 45 k-points, further k-points of its own for the field's response): 56 s on 16 vCPUs (AMD EPYC).", "pydefect, finite-size charge corrections, 191 runs: 2 to 3 s each on 4 vCPUs, summing to 7.0 min.", "Our DFT code, r²SCAN DFPT permittivity and Born charges with their ground state (20 atoms, 45 k-points, further k-points of its own for the field's response): 19 s on 16 vCPUs (AMD EPYC).", "Our DFT code, RPA@r²SCAN dielectric matrix at one q-point with its ground state (20 atoms, 2 k-points, 1,257 empty bands, 150 eV screening cutoff): 36 s on 16 vCPUs (AMD EPYC).", "Our DFT code, DD-RSH-CAM single point (20 atoms, 24 k-points): 78 s on 16 vCPUs (AMD EPYC).", "Our DFT code, DD-RSH-CAM's screened stand-in single point with band energies (20 atoms, 24 k-points, bands at 4 k-points): 1.9 min on 16 vCPUs (AMD EPYC).", "Its runs, timed or not, include those on the perfect crystal, and any on an element, but not those behind its hull of competing phases."]}}